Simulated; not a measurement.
{"formula": "MgRhAg2", "space_group": "P4/mmm", "property": "orbital make-up of the electronic states", "method": {"name": "r²SCAN, with Löwdin's projections of the states", "program": "our DFT code", "known_error": "In our tests on 61 crystals, our DFT code and VASP agreed within 0.05 eV on a centre and 1 point on a share nine times in ten, but another choice of orbitals often changes a share by 10 to 60% of itself, and typically moves a centre by 0.1 eV, or by 0.3 for an early metal's d and 0.7 for a metal's p."}, "notes": ["Our DFT code projects the states on free atoms' orbitals, made orthogonal by Löwdin's method, and our own script averages over energy, so counts and shares are approximate.", "A shell's centre is the mean energy of the middle 80% of its filled states, over all its element's atoms, and its marks are the means around their 10% and 90% points. Its count includes its share of the bonds, so a formally empty shell has one too.", "Energies are from the Fermi level, and states are counted down to −12 eV. A shell may have gaps between its marks, so its centre is a mean and needn't be a level. Weight in a distant band can pull a mark far out, and the centre too.", "Densities of states are of both spins, and are converged to about 5%, except beside narrow peaks and in dips. Those at the Fermi level are averaged over about 0.1 eV, so beside a steep edge they take in its tail.", "The rest of the states lies in shells that aren't named, such as most elements' outer s, or in no orbital, as between the atoms. Most metals' empty p shells aren't projected on, so their neighbours' counts and shares take in part of that weight."], "values": {"filled_shells": {"Rh 4d": {"electrons_per_atom": 8.8, "centre_eV": -1.38, "lower_mark_eV": -3.7, "upper_mark_eV": -0.5}, "Ag 4d": {"electrons_per_atom": 9.8, "centre_eV": -4.75, "lower_mark_eV": -5.8, "upper_mark_eV": -3.2}}, "states_at_the_fermi_level_per_eV_per_atom": 0.45, "mean_states_per_eV_per_atom_in_ranges_from_the_fermi_level": {"−1.5 to 0 eV": 1.28, "−0.3 to 0 eV": 0.64, "0 to 0.3 eV": 0.34, "0 to 1.5 eV": 0.25}, "shares_at_the_fermi_level_percent": {"Rh 4d": 58, "Ag 4d": 7, "the rest": 36}, "states_at_the_fermi_level_per_eV_per_atom_of_its_element": {"Rh 4d": 1.04, "Ag 4d": 0.06}}, "structure": {"cell": {"a": 3.901, "c": 4.237}, "sites": [["Mg", "1a", 0, 0, 0], ["Rh", "1c", 0.5, 0.5, 0], ["Ag", "2e", 0, 0.5, 0.5]], "relaxed_in": "r²SCAN", "starting_structure": "a calculated one from the Alexandria database"}, "ground_state": {"method": "r²SCAN", "program": "our DFT code", "energy_above_hull_meV_per_atom": 97, "magnetic_order": "none"}, "notes_on_the_results": {"notes": ["Within 1.5 eV of the Fermi level the density of states, per eV and atom and averaged over about 0.1 eV, is highest (2.57) at −1.40 eV. It stays above half of that from −1.63 to −0.93 eV, which reaches beyond those 1.5 eV. Within 1.5 eV of the Fermi level it is lowest (0.20) at +1.00 eV."]}, "run_times": {"this_property": ["Our DFT code, r²SCAN single point with density of states (4 atoms, 9×9×9 k-mesh, 4,624-point k-mesh for the density of states): 27 s on 4 vCPUs (Intel Xeon)."]}}